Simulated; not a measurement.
{"property": "adsorption energy", "adsorbate": "ZrCp(NMe2)3", "adsorbate_name": "(cyclopentadienyl)tris(dimethylamido)zirconium", "adsorbate_formula": "C11H23N3Zr", "surface": "bare NiSi(010), in the setting Pnma, whose b is the shortest axis", "series": ["Adsorption of compounds of Zr on bare NiSi(010), in the setting Pnma, whose b is the shortest axis, changing the ligands", "Adsorption of ZrCp(NMe2)3 on bare silicides and aluminides, changing the compound"], "definition": "The energy of the slab with one adsorbate, less those of the relaxed clean slab and the free adsorbate, so that a negative one means binding. It has no zero-point, thermal or spin–orbit term.", "method": "Plane-wave PAW DFT, with a dipole correction and Gaussian smearing of 0.2 eV, extrapolated to none. r²SCAN+rVV10 relaxed the slabs at a cutoff of 570 eV with a shifted 2×2 mesh. rev-vdW-DF2 and vdW-DF2 each relaxed the lowest structure and its references again, with no search of its own (so a looser form may be lower in it) and with the slab scaled to its own lattice, at 510 eV (570 for vdW-DF2). The free adsorbate is in a box, at Γ with 0.01 eV of smearing, relaxed from a conformer that the learned potential OrbMol chose. The DFT code's cutoffs are the middle of a smooth edge, and its single points have its search for lower electronic states. The slab's runs have no spin.", "slab": "The slab was cut from the bulk crystal, with 5 atomic layers. The lowest 2 are held at the bulk's places. Its pattern was then repeated in a wider cell. Its cell has 80 Ni and 80 Si, and one adsorbate on one side, which is 0.44 per nm².", "search": "The learned potential PET-MAD with D3 and another learned potential proposed poses from 240 starts and 48 further moves. DFT took a few steps in 14 trials, and went on to relax 6. The search was for the whole molecule, and didn't look for its reactions, whose products may lie much lower. A further search with PET-MAD, from 80 more starts, let the molecule's ligands slip on its metal, and DFT's trials include its best whole poses. Starts were put in contact, so a barrier may lie between the gas and a structure here.", "known_errors": "This sort of face wasn't checked against measurements. On others r²SCAN+rVV10 mostly bound small adsorbates too strongly, with mean errors of 23% for atoms, radicals and CO on bare metals, 31% for other molecules there and 41% on bare conducting compounds. Against the RPA on its own structures, on Cu, Ru, Mo and TiN, r²SCAN+rVV10 bound molecules more strongly by 0.42 eV on average (44%, in 38 cases), and atoms and radicals by 0.45 eV (12%, in 17). rev-vdW-DF2 did so by 21% and 13%. In 70 random cases, two searches that were at least as thorough as this one differed by over 0.05 eV in five (by up to 1.2 eV, or about 50%), and in a sixth only one of them found a minimum with the molecule whole. So a lower structure is missed in a few per cent or more. In 25 cases, 1.3 to 2 times the area moved the energy by 0.02 eV on average (1%), and 0.19 at most. On ten metallic faces two more held layers moved CO's and O's energies by 0.06 eV on average (2%), and by 0.13 at most.", "notes": ["This five-layer slab takes a (1×2) distortion of up to 0.5 Å, which is calculated and not a measured one, and an adsorbate can change it.", "The energies here count from a higher, metastable form."], "doubts": ["Some of these results are doubtful; see the notes after them."], "adsorption_energy_eV": {"r²SCAN+rVV10": -3.02, "rev-vdW-DF2": -2.49, "vdW-DF2": null}, "why_null": {"vdW-DF2": "It didn't keep this form in that functional. It is split into C9H17N2Zr (bonded to the surface's Si) and C2H6N (bonded to the surface's Si). Within the adsorbate 1 Zr–N bond opened."}, "agreement": "The 2 functionals agree on the sign. They span 0.53 eV, or 18% of r²SCAN+rVV10's value.", "in_r²SCAN+rVV10": {"geometry": {"about": "A bond here is a distance within 0.4 Å of the sum of two covalent radii, or 0.3 Å with H.", "binding": "2 of its N are each bonded to 1 Si of the surface; its Zr is bonded to 1 Ni and 1 Si of the surface.", "bonds_to_the_surface": {"adsorbate N (which had bonds to 2 C and 1 Zr) to surface Si": {"ang": [1.84, 1.88], "bond_index_ICOBI": [0.71, 0.66]}, "adsorbate Zr (which had bonds to 5 C and 3 N) to surface Si": {"ang": [3.05], "bond_index_ICOBI": [0.49]}, "adsorbate Zr (which had bonds to 5 C and 3 N) to surface Ni": {"ang": [3.22], "bond_index_ICOBI": [0.12]}}, "height_of_its_lowest_N_over_the_outermost_Ni_and_Si_ang": 1.96, "its_most_changed_bonds_free_and_adsorbed_ang": {"Zr–N": [[2.073, 2.618], [2.061, 2.527], [2.061, 2.083]], "Zr–C": [[2.567, 2.622], [2.588, 2.543], [2.561, 2.517], [2.585, 2.621]], "C–N": [[1.446, 1.493], [1.444, 1.482], [1.446, 1.478], [1.445, 1.472]]}, "largest_move_in_the_slab_but_for_H_ang": {"Si": 0.33}, "shortest_distance_to_its_periodic_images_ang": 8.08}, "parts_of_the_energy_eV": {"straining_the_slab": 0.37, "straining_the_adsorbate": 3.99, "joining_the_two_in_those_shapes": -7.38}, "rVV10's_term_within_the_whole_eV": -1.19, "bader_charges_e": {"net_on_the_adsorbate's_atoms": -0.42, "at_its_closest_bonds_before_and_after": {"adsorbate N (which had bonds to 2 C and 1 Zr)": [-1.25, -1.47], "surface Si": [0.27, 0.89], "adsorbate Zr (which had bonds to 5 C and 3 N)": [2.31, 2.12], "surface Ni": [-0.53, -0.58]}}, "dipole_of_the_free_adsorbate_debye": 0.41, "work_function_clean_and_covered_eV": [4.8, 3.72], "d_band_centre_of_the_clean_site_from_the_fermi_level_eV": {"Ni": -1.97}, "other_relaxed_structures": [{"binding": "1 of its N is bonded to 1 Si of the surface; 1 of its N is bonded to 1 Ni of the surface; its Zr is bonded to 1 Ni of the surface.", "closest_bonds": ["adsorbate N (which had bonds to 2 C and 1 Zr) to surface Si, 1.91 Å", "adsorbate N (which had bonds to 2 C and 1 Zr) to surface Ni, 2.08 Å"], "energy_from_the_same_zero_eV": -2.64}, {"binding": "1 of its N is bonded to 1 Ni of the surface; 2 of its N are each bonded to 1 Si of the surface. Within the slab 8 Ni–Si bonds opened and 8 Ni–Si bonds formed.", "closest_bonds": ["adsorbate N (which had bonds to 2 C and 1 Zr) to surface Ni, 2.04 Å", "adsorbate N (which had bonds to 2 C and 1 Zr) to surface Si, 1.93 Å"], "energy_from_the_same_zero_eV": -2.61}, {"binding": "1 of its N is bonded to 1 Si of the surface.", "closest_bonds": ["adsorbate N (which had bonds to 2 C and 1 Zr) to surface Si, 1.88 Å"], "energy_from_the_same_zero_eV": -2.36}, {"binding": "It is split into C9H17N2Zr (bonded to the surface's Ni and Si) and C2H6N (bonded to the surface's Si). Within the adsorbate 1 Zr–N bond opened.", "energy_from_the_same_zero_eV": -2.3}], "structure": {"about": "In Å, from the slab's nearest atom, with z along the outward normal.", "cell_ang": [[15.057, 0.0, 0.0], [-1.294, 15.001, 0.0], [0.0, 0.0, 31.0]], "adsorbate": ["Zr 1.32 1.97 2.32", "C 1.64 0.08 4.00", "C 2.16 1.19 4.68", "C 3.31 1.63 3.99", "C 3.52 0.77 2.89", "C 2.49 -0.19 2.89", "H 0.79 -0.50 4.30", "H 1.77 1.65 5.57", "H 3.94 2.44 4.31", "H 4.33 0.83 2.18", "H 2.40 -1.01 2.19", "C -0.77 4.10 3.33", "N -0.03 2.88 3.62", "C -0.56 2.40 4.89", "H -1.83 3.88 3.13", "H -0.73 4.79 4.19", "H -0.39 4.63 2.46", "H -1.65 2.48 4.90", "H -0.20 3.01 5.73", "H -0.31 1.36 5.09", "C -0.65 -1.11 2.38", "N -0.55 0.22 1.74", "C -1.80 0.92 2.08", "H -0.93 -0.99 3.43", "H -1.44 -1.70 1.90", "H 0.28 -1.67 2.30", "H -2.67 0.30 1.83", "H -1.83 1.11 3.16", "H -1.88 1.87 1.56", "C 2.19 5.11 2.11", "N 2.89 3.86 1.75", "C 4.21 3.99 2.43", "H 2.85 5.98 1.94", "H 1.90 5.09 3.16", "H 1.30 5.25 1.49", "H 4.78 4.82 1.98", "H 4.07 4.24 3.48", "H 4.80 3.08 2.33"], "nearest_atoms_of_the_slab": ["Si 0.00 0.00 0.00", "Si 3.36 3.68 -0.06", "Ni -0.14 5.74 -0.21", "Si -3.76 -0.10 -0.37", "Ni -3.57 2.10 -0.27", "Ni 5.64 3.91 -0.24", "Si 3.19 7.39 -0.24", "Ni 4.45 1.55 -0.35", "Si -0.11 3.45 0.06", "Ni 2.22 0.21 -0.22", "Ni 1.05 -2.19 -0.32", "Ni -1.20 -3.55 -0.24", "Si 4.36 -0.78 -0.31", "Ni -2.41 4.42 -0.26", "Si -1.84 2.64 -1.60", "Ni 1.58 4.04 -1.57", "Si 1.48 6.31 -1.64", "Ni 0.98 8.16 -0.31", "Ni -1.83 0.33 -1.56", "Si 6.83 0.37 -0.21", "Si 3.40 -3.37 -0.23", "Si -0.83 -1.81 -1.60", "Si -3.39 -3.88 -0.18", "Ni 3.75 5.52 -1.51", "Ni 0.32 1.75 -1.56", "Ni -3.12 -1.98 -1.57", "Si 0.92 -4.53 -0.24", "Ni 7.91 5.25 -0.29"]}}, "as_the_other_functionals_relaxed_it": {"rev-vdW-DF2": {"lattice_longer_by_percent": 0.9, "bond_from_its_N_to_Si_ang": 1.86, "clean_slab's_largest_move_from_r²SCAN+rVV10's_scaled_one_ang": 0.5, "note": "Relaxed again without the adsorbate, its slab ended 0.02 eV below its first form in this functional, and its energies count from that lower one."}}, "orbital_levels_from_the_vacuum_eV": {"about": "An empty level within 1.2 eV of the vacuum is left out.", "r²SCAN+rVV10": {"free_adsorbate": {"highest_filled": -4.51}}}, "notes_on_the_results": {"doubts": ["It counts as whole, but has 2 Zr–N bonds stretched by over 18%, and so has gone part of the way to a reaction."]}, "runs_below": "They are those on the slab with its adsorbate, and any that ran out of memory. The references' had like inputs, and are left out with their warnings. The first steps were stopped after six on purpose, which the DFT code can call a failure.", "run_times": ["run in the DFT code that needed more memory: 65 s on 8 vCPUs (AMD EPYC).", "relaxations with a learned potential, and not DFT (198 atoms): 69 s on one shared H100.", "search for poses with the learned potential PET-MAD-S 1.6.0 and D3, 2 runs (198 atoms): 2,773 to 2,897 s each on 16 vCPUs (AMD EPYC, Intel Xeon).", "r²SCAN+rVV10 first steps from several poses in the DFT code, 4 runs (198 atoms): 1,528 to 4,365 s each on 16 vCPUs (AMD EPYC, Intel Xeon).", "r²SCAN+rVV10 relaxation, 6 runs (198 atoms): 169 to 2,688 s each on 16 vCPUs (AMD EPYC, Intel Xeon).", "r²SCAN+rVV10 single point, 5 runs (198 atoms): 371 to 1,137 s each on 16 vCPUs (AMD EPYC, Intel Xeon).", "rev-vdW-DF2 relaxation (198 atoms): 969 s on 16 vCPUs (Intel Xeon).", "rev-vdW-DF2 single point (198 atoms): 162 s on 16 vCPUs (Intel Xeon).", "vdW-DF2 relaxation (198 atoms): 942 s on 16 vCPUs (Intel Xeon).", "vdW-DF2 single point (198 atoms): 189 s on 16 vCPUs (AMD EPYC)."]}